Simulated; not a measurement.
{"formula": "SrIn6Sn", "space_group": "Cmmm", "property": "orbital make-up of the electronic states", "method": {"name": "r²SCAN, with Löwdin's projections of the states", "program": "our DFT code", "known_error": "In our tests on 61 crystals, our DFT code and VASP agreed within 0.05 eV on a centre and 1 point on a share nine times in ten, but another choice of orbitals often changes a share by 10 to 60% of itself, and typically moves a centre by 0.1 eV, or by 0.3 for an early metal's d and 0.7 for a metal's p."}, "notes": ["Our DFT code projects the states on free atoms' orbitals, made orthogonal by Löwdin's method, and our own script averages over energy, so counts and shares are approximate.", "A shell's centre is the mean energy of the middle 80% of its filled states, over all its element's atoms, and its marks are the means around their 10% and 90% points. Its count includes its share of the bonds, so a formally empty shell has one too.", "Energies are from the Fermi level, and states are counted down to −17 eV. A shell may have gaps between its marks, so its centre is a mean and needn't be a level. Weight in a distant band can pull a mark far out, and the centre too.", "Densities of states are of both spins, and are converged to about 5%, except beside narrow peaks and in dips. Those at the Fermi level are averaged over about 0.1 eV, so beside a steep edge they take in its tail.", "The rest of the states lies in shells that aren't named, such as most elements' outer s, or in no orbital, as between the atoms. Most metals' empty p shells aren't projected on, so their neighbours' counts and shares take in part of that weight.", "The empty d shell of Sr is projected on for the shares, and not for the counts.", "The d shell of Sr is wide enough to take in part of the neighbours' states, so its weight at the Fermi level can be too high.", "These states are calculated without spin–orbit coupling, which would split In 5p and Sn 5p.", "The remaining notes are on the crystal's structure and ground state.", "r²SCAN puts grey tin, the reference for Sn, about 0.1 eV per atom too far below white tin, the metal (against the real difference in Mehl et al., arXiv:2010.07168). So a metal's formation energy can be about 0.1 eV too high for each Sn atom, as our fit to measured intermetallics also finds, with a wide scatter. That changes its energy above the hull only where elemental Sn is a competing phase."], "structure": {"cell": {"a": 7.173, "b": 11.382, "c": 5.417}, "sites": [["Sr", "2a", 0, 0, 0], ["In", "4e", 0.25, 0.25, 0], ["In", "4h", 0.2918, 0, 0.5], ["In", "4j", 0, 0.2186, 0.5], ["Sn", "2b", 0.5, 0, 0]], "relaxed_in": "r²SCAN", "starting_structure": "a calculated one from the Alexandria database"}, "values": {"filled_shells": {"In 5s": {"electrons_per_atom": 1.4, "centre_eV": -4.72, "lower_mark_eV": -8.0, "upper_mark_eV": -1.2}, "In 5p": {"electrons_per_atom": 1.8, "centre_eV": -3.03, "lower_mark_eV": -7.5, "upper_mark_eV": -0.5}, "Sn 5s": {"electrons_per_atom": 1.5, "centre_eV": -6.9, "lower_mark_eV": -9.3, "upper_mark_eV": -2.4}, "Sn 5p": {"electrons_per_atom": 2.6, "centre_eV": -2.79, "lower_mark_eV": -6.7, "upper_mark_eV": -0.5}}, "states_at_the_fermi_level_per_eV_per_atom": 0.48, "mean_states_per_eV_per_atom_in_ranges_from_the_fermi_level": {"−1.5 to 0 eV": 0.49, "−0.3 to 0 eV": 0.45, "0 to 0.3 eV": 0.47, "0 to 1.5 eV": 0.49}, "shares_at_the_fermi_level_percent": {"In 5p": 56, "In 5s": 16, "Sn 5p": 11, "Sr 4d": 11, "Sn 5s": 2, "the rest": 3}, "states_at_the_fermi_level_per_eV_per_atom_of_its_element": {"Sr 4d": 0.42, "In 5s": 0.1, "In 5p": 0.36, "Sn 5s": 0.078, "Sn 5p": 0.43}}, "ground_state": {"method": "r²SCAN", "program": "our DFT code", "energy_above_hull_meV_per_atom": 94, "magnetic_order": "none"}, "notes_on_the_results": {"notes": ["Within 1.5 eV of the Fermi level the density of states, per eV and atom and averaged over about 0.1 eV, is highest (0.61) at −0.90 eV. Within 1.5 eV of the Fermi level it is lowest (0.44) at −1.40 eV."]}, "run_times": {"this_property": ["Our DFT code, r²SCAN single point with density of states, 2 runs (8 atoms, 252 k-points, 1,452-point k-mesh for the density of states): 20 to 24 s each on 16 vCPUs (AMD EPYC).", "Of these, the runs added for the analysis of the shells (methods run: r²SCAN) used 5.3 vCPU-minutes.", "Of these, the runs added for the analysis of the Fermi level (methods run: r²SCAN) used 6.4 vCPU-minutes.", "A calculation may also rest on runs that weren't added for it."]}}